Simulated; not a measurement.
{"material": "amorphous In₇₅Zn₂₅ oxide", "family": "amorphous oxide semiconductors", "design": {"base": "In", "second": "Zn", "second_percent": 25, "third": null, "third_percent": 0, "fourth": null, "fourth_percent": 0}, "nominal_atomic_percent": {"In": 31.58, "O": 57.89, "Zn": 10.53}, "method": "One cell of this glass, which learned potentials quenched from the melt and DFT then relaxed. One cell's values scatter about the glass's. Springs kept the hot anions from pairing. So fast a quench leaves more disorder than a real glass has, and the composition may really crystallise or unmix. VASP then calculated the cells in r²SCAN+rVV10 at one k-point, without spin. A cell counts as relaxed if no force is over 0.15 eV/Å. A learned potential proposes how the ions follow a strain or a field, and directions in which it slides are pinned. That can leave one cell's modulus a fifth too high. The moduli are Voigt's averages, an upper bound. Neighbours are counted within 1.32 times the cation's usual distance to its three nearest anions, and their means are over the cations. The mean bond length averages each kind of bond's median. The formation energy is from the elements' crystals and molecules, whose runs had their own cutoff and k-meshes, with no correction. The electrons' responses are plain r²SCAN's. The spectrum is of independent electrons on a finer mesh, with the empty bands raised by HSE06's shift. Tauc's line is fitted where α is 30,000 to 200,000 per cm, and no gap is given where it ends well below the cells' lowest transitions. The index is at 633 nm, from ε∞ in a finite field, with that spectrum's dispersion.", "check_against_measurements": {"summary": "Against measurements on dense films and bulk glasses of oxides and oxynitrides, this method's mean error, and its root-mean-square error in a change, were: density 1% low and 5% (45 cases); Young's modulus 18% low and 21% (29 cases); index 1% high and 3% (34 cases); dielectric constant κ 3% low and 37% (76 cases); Tauc gap 13% low and 23% (31 cases, and 1 with no value). Over amorphous materials of all sorts, they were 1% high and 2% for 50 bond lengths, and 1% high and 13% for 53 coordination numbers. No formation energy or thermal conductivity was compared.", "properties": {"density": {"bar": "met", "least_change_taken_as_resolved": "12%"}, "Young's modulus": {"bar": "missed, with an error in a change of 21% (23% among films), against a bar of 11% and 64% for predicting no change", "least_change_taken_as_resolved": "26%"}, "refractive index": {"bar": "missed, with an error in a change of 4.1% among films, against a bar of 3.5% and 19% for predicting no change", "least_change_taken_as_resolved": "7%"}, "dielectric constant κ": {"bar": "missed, with an error in a change of 37% (45% among films), against a bar of 15% and 90% for predicting no change", "least_change_taken_as_resolved": "57%"}, "mean bond length": {"bar": "missed, with an error in a change of 2.7% among films, against a bar of 2% and 22% for predicting no change", "least_change_taken_as_resolved": "4%"}, "mean coordination number": {"bar": "missed, with an error in a change of 13% (15% among films), against a bar of 10% and 69% for predicting no change", "least_change_taken_as_resolved": "17%"}}}, "atoms_in_the_cell": {"In": 32, "O": 58, "Zn": 10}, "density_g_per_cm3": 6.611, "youngs_modulus_gpa": 103.932, "mean_coordination": 5.167, "mean_bond_length_angstrom": 2.136, "formation_energy_ev_per_atom": -1.728, "bulk_modulus_gpa": 99.757, "shear_modulus_gpa": 39.179, "failures": [], "structure_from_the_learned_potential": {"cubic_cell_side_angstrom": 10.982, "positions_angstrom": {"In": [[0.219, 3.11, 0.814], [10.312, 7.052, 6.325], [6.976, 6.811, 8.126], [6.852, 10.676, 0.066], [8.578, 4.746, 5.77], [10.004, 5.312, 9.034], [2.063, 5.629, 0.231], [8.297, 5.935, 2.772], [0.507, 5.551, 3.115], [4.371, 0.635, 5.175], [2.409, 2.927, 8.448], [4.412, 2.595, 0.003], [9.858, 9.377, 9.07], [4.248, 0.214, 8.393], [4.354, 8.694, 6.608], [9.684, 1.61, 8.674], [9.773, 10.408, 5.26], [7.351, 10.579, 7.79], [3.864, 10.795, 1.995], [5.179, 5.795, 2.454], [8.943, 2.672, 3.101], [4.362, 8.067, 10.425], [2.82, 5.599, 5.633], [1.698, 8.685, 4.74], [10.351, 8.616, 1.723], [0.333, 2.922, 5.834], [7.551, 4.064, 10.911], [1.103, 0.466, 3.156], [7.243, 10.05, 3.333], [1.755, 8.203, 8.382], [1.605, 10.977, 10.575], [3.067, 3.371, 3.242]], "O": [[6.131, 8.726, 0.315], [7.719, 1.659, 7.344], [6.836, 5.548, 1.18], [10.806, 9.696, 3.431], [3.13, 1.353, 9.761], [0.129, 8.883, 6.057], [3.018, 1.403, 3.777], [3.245, 1.443, 7.004], [5.623, 7.17, 6.449], [2.153, 1.013, 1.364], [5.407, 6.544, 9.415], [6.565, 7.104, 3.405], [4.68, 3.602, 1.892], [1.1, 10.199, 8.582], [5.361, 0.975, 1.094], [10.469, 4.976, 6.958], [3.099, 9.506, 0.4], [7.843, 8.725, 8.626], [9.872, 6.163, 4.353], [9.383, 2.927, 5.19], [10.839, 9.73, 0.05], [8.686, 0.131, 9.916], [5.807, 2.167, 4.553], [9.906, 4.376, 2.149], [10.519, 1.58, 2.174], [2.001, 6.753, 4.035], [2.435, 9.604, 3.026], [8.158, 5.988, 9.75], [2.655, 6.877, 9.664], [3.205, 4.527, 7.352], [0.421, 4.621, 10.338], [3.754, 6.705, 1.242], [1.733, 4.221, 1.859], [10.713, 7.439, 8.508], [6.751, 4.398, 6.815], [9.519, 10.757, 7.395], [1.527, 4.09, 4.651], [5.239, 10.403, 3.564], [2.536, 7.453, 6.581], [8.375, 0.75, 4.1], [0.013, 1.535, 10.425], [8.887, 7.329, 1.39], [7.675, 2.54, 1.432], [8.015, 9.223, 5.056], [8.287, 6.705, 6.49], [6.044, 0.365, 9.289], [0.507, 0.815, 5.23], [3.155, 4.071, 10.112], [5.532, 10.529, 6.653], [0.858, 7.046, 1.522], [2.939, 10.046, 5.804], [3.796, 9.162, 8.592], [8.283, 10.285, 1.57], [7.47, 4.339, 3.934], [0.577, 2.202, 7.734], [5.905, 3.422, 9.815], [8.819, 3.439, 9.278], [4.29, 4.878, 4.26]], "Zn": [[2.487, 8.093, 1.833], [1.548, 0.22, 6.866], [6.066, 2.291, 2.535], [7.376, 7.261, 0.173], [7.02, 7.578, 5.185], [5.808, 4.088, 5.168], [4.036, 5.412, 8.844], [7.52, 1.74, 5.487], [6.868, 3.101, 8.24], [9.694, 0.435, 0.678]]}}, "structure_relaxed_by_dft": {"cubic_cell_side_angstrom": 10.97, "positions_angstrom": {"In": [[0.232, 3.103, 0.811], [10.317, 7.04, 6.319], [6.963, 6.793, 8.111], [6.859, 10.666, 0.069], [8.565, 4.743, 5.759], [9.999, 5.311, 9.023], [2.056, 5.633, 0.227], [8.289, 5.92, 2.758], [0.503, 5.547, 3.105], [4.362, 0.64, 5.175], [2.398, 2.924, 8.448], [4.4, 2.592, 0.013], [9.849, 9.36, 9.069], [4.247, 0.217, 8.386], [4.341, 8.681, 6.601], [9.675, 1.604, 8.669], [9.765, 10.403, 5.257], [7.341, 10.552, 7.764], [3.871, 10.776, 1.986], [5.175, 5.786, 2.444], [8.938, 2.662, 3.096], [4.355, 8.058, 10.418], [2.809, 5.596, 5.624], [1.691, 8.688, 4.732], [10.309, 8.619, 1.726], [0.328, 2.928, 5.83], [7.551, 4.055, 10.897], [1.113, 0.472, 3.154], [7.23, 10.038, 3.33], [1.75, 8.201, 8.372], [1.606, 10.966, 10.567], [3.067, 3.369, 3.238]], "O": [[6.12, 8.724, 0.326], [7.712, 1.653, 7.339], [6.828, 5.535, 1.175], [10.798, 9.691, 3.433], [3.127, 1.349, 9.752], [0.127, 8.881, 6.058], [3.011, 1.407, 3.781], [3.257, 1.46, 6.995], [5.612, 7.16, 6.439], [2.17, 1.034, 1.36], [5.398, 6.539, 9.402], [6.564, 7.101, 3.396], [4.685, 3.598, 1.895], [1.093, 10.193, 8.579], [5.37, 0.97, 1.095], [10.471, 4.96, 6.946], [3.093, 9.502, 0.392], [7.83, 8.705, 8.634], [9.858, 6.163, 4.344], [9.367, 2.922, 5.185], [10.837, 9.715, 0.054], [8.686, 0.135, 9.924], [5.791, 2.166, 4.556], [9.892, 4.366, 2.14], [10.519, 1.578, 2.179], [1.983, 6.754, 4.033], [2.437, 9.606, 3.023], [8.146, 5.974, 9.731], [2.647, 6.874, 9.649], [3.181, 4.526, 7.342], [0.42, 4.617, 10.329], [3.744, 6.704, 1.243], [1.736, 4.221, 1.852], [10.702, 7.425, 8.502], [6.743, 4.405, 6.813], [9.508, 10.735, 7.393], [1.517, 4.093, 4.636], [5.23, 10.391, 3.564], [2.524, 7.444, 6.572], [8.356, 0.754, 4.084], [0.03, 1.538, 10.408], [8.888, 7.293, 1.359], [7.68, 2.515, 1.42], [8.006, 9.226, 5.067], [8.29, 6.699, 6.492], [6.046, 0.339, 9.275], [0.502, 0.821, 5.22], [3.149, 4.07, 10.105], [5.527, 10.511, 6.637], [0.841, 7.04, 1.519], [2.929, 10.042, 5.8], [3.793, 9.152, 8.584], [8.299, 10.231, 1.575], [7.456, 4.326, 3.925], [0.58, 2.18, 7.72], [5.902, 3.397, 9.813], [8.821, 3.433, 9.266], [4.281, 4.888, 4.257]], "Zn": [[2.466, 8.092, 1.83], [1.538, 0.235, 6.868], [6.07, 2.283, 2.542], [7.366, 7.257, 0.153], [7.018, 7.572, 5.18], [5.789, 4.086, 5.168], [4.022, 5.406, 8.836], [7.515, 1.751, 5.483], [6.863, 3.097, 8.23], [9.689, 0.44, 0.689]]}}, "run_times": ["melt and quench on the learned potential PET-MAD-S 1.6, 6 runs (100 to 102 atoms): 2,387 to 3,920 s each on 16 vCPUs (AMD EPYC, Intel Xeon).", "r²SCAN+rVV10 relaxation in VASP, 6 runs (100 to 102 atoms): 667 to 4,324 s each on 16 vCPUs (AMD EPYC, Intel Xeon).", "r²SCAN response to a field in VASP, 4 runs (100 to 102 atoms): 2,776 to 4,241 s each on 16 vCPUs (AMD EPYC).", "r²SCAN response to a field in VASP (again, by damped steps, as the Born charges had missed their sum rule) (102 atoms): 8,635 s on 16 vCPUs (AMD EPYC).", "r²SCAN+rVV10 force constants in VASP, 4 runs (100 to 102 atoms): 1,249 to 2,078 s each on 16 vCPUs (AMD EPYC, Intel Xeon).", "r²SCAN+rVV10 elastic constants in VASP, 6 runs (100 to 102 atoms): 2,410 to 4,428 s each on 16 vCPUs (AMD EPYC, Intel Xeon).", "HSE06 levels in VASP, 4 runs (100 to 102 atoms): 194 to 350 s each on 16 vCPUs (AMD EPYC, Intel Xeon).", "r²SCAN optical spectrum in VASP, 4 runs (100 to 102 atoms): 1,161 to 2,756 s each on 16 vCPUs (AMD EPYC, Intel Xeon)."]}